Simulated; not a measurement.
{"formula": "Sr2NiRhSn4", "space_group": "Amm2", "property": "Mössbauer parameters", "of": {"nucleus": "119Sn"}, "method": {"name": "r²SCAN", "program": "dft", "known_error": "In our tests its isomer shifts missed 27 measured ones by 0.12 mm/s on average, and its splittings were typically a quarter off, and too large for tin(II)."}, "notes": ["The parameters are for atoms at rest. Velocities are for the γ ray of 23.87 keV. The splitting has the sign of eQVzz, for the excited level's tabulated quadrupole moment Q of −132 mb (Stone, IAEA, INDC(NDS)-0833, 2021). A site's number counts its element's sites in the structure's order.", "The isomer shift is against CaSnO₃ or SnO₂, from the density at the nucleus by a straight line that is fitted to the measured shifts of 27 sites. How well it ranks similar crystals hasn't been tested.", "Spin–orbit coupling is left out, which can move the gradients at and beside Sn. In our tests it moved some heavy elements' by next to nothing, and Bi's in Bi₂Se₃ by over half."], "values": {"sites": {"Sn1": {"isomer_shift_mm_per_s": 1.98, "quadrupole_splitting_mm_per_s": -0.76, "Vzz_1e21_V_per_m2": 8.91, "asymmetry": 0.44, "Vzz_axis": "along c"}, "Sn2": {"isomer_shift_mm_per_s": 1.97, "quadrupole_splitting_mm_per_s": -1.15, "Vzz_1e21_V_per_m2": 13.7, "asymmetry": 0.23, "Vzz_axis": "at 47° to its shortest bond (to Ni)"}}, "mean_isomer_shift_mm_per_s": 1.97}, "structure": {"cell": {"a": 7.552, "b": 4.302, "c": 11.921}, "sites": [["Sr", "2a", 0, 0, 0], ["Sr", "2b", 0.5, 0, 0.1116], ["Ni", "2a", 0, 0, 0.2714], ["Rh", "2b", 0.5, 0, 0.8401], ["Sn", "4c", 0.1955, 0, 0.7142], ["Sn", "4c", 0.2962, 0, 0.3946]], "relaxed_in": "r²SCAN", "starting_structure": "a calculated one from the Open Quantum Materials Database"}, "ground_state": {"method": "r²SCAN", "program": "dft", "energy_above_hull_meV_per_atom": 15, "magnetic_order": "none"}, "notes_on_the_results": {"notes": ["By Löwdin's projections, Sn1's valence shell holds 1.38 s and 2.78 p electrons, of which the p orbital along the axis of Vzz holds 0.87 electrons, and the two across it 0.95 each on average; Sn2's valence shell holds 1.37 s and 2.72 p electrons, of which the p orbital along the axis of Vzz holds 0.83 electrons, and the two across it 0.94 each on average. These counts move charge from anions to cations, so they compare only between sites with like neighbours, and to about 0.03 electron. In our tests an imbalance of under 0.2 electron followed the gradient poorly. In a few test crystals an s electron was worth about +3.6 mm/s of shift, and a p electron −0.4."]}, "run_times": {"this_property": ["r²SCAN single point with electric field gradients, 2 runs (8 atoms): 20 s (960 k-points) and 37 s (2,058 k-points) on 16 vCPUs (AMD EPYC).", "r²SCAN single point (8 atoms, 540 k-points): 64 s on 4 vCPUs (AMD EPYC).", "Together these used 19 vCPU-minutes."]}}